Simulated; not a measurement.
{"material": "amorphous Hf₉₁Zr₉ oxynitride with 46% N", "family": "amorphous high-κ oxides", "design": {"base": "Hf", "second": "Zr", "second_percent": 9, "third": null, "third_percent": 0, "fourth": null, "fourth_percent": 0, "nitrogen": 46}, "nominal_atomic_percent": {"Hf": 34.65, "N": 28.48, "O": 33.44, "Zr": 3.43}, "method": "One cell of this glass, which learned potentials quenched from the melt and DFT then relaxed. One cell's values scatter about the glass's. Springs kept the hot anions from pairing. So fast a quench leaves more disorder than a real glass has, and the composition may really crystallise or unmix. VASP then calculated the cells in r²SCAN+rVV10 at one k-point, without spin. A cell counts as relaxed if no force is over 0.15 eV/Å. A learned potential proposes how the ions follow a strain or a field, and directions in which it slides are pinned. That can leave one cell's modulus a fifth too high. The moduli are Voigt's averages, an upper bound. Neighbours are counted within 1.32 times the cation's usual distance to its three nearest anions, and their means are over the cations. The mean bond length averages each kind of bond's median. The formation energy is from the elements' crystals and molecules, whose runs had their own cutoff and k-meshes, with no correction. The electrons' responses are plain r²SCAN's. The spectrum is of independent electrons on a finer mesh, with the empty bands raised by HSE06's shift. Tauc's line is fitted where α is 30,000 to 200,000 per cm, and no gap is given where it ends well below the cells' lowest transitions. The index is at 633 nm, from ε∞ in a finite field, with that spectrum's dispersion.", "check_against_measurements": {"summary": "Against measurements on dense films and bulk glasses of oxides and oxynitrides, this method's mean error, and its root-mean-square error in a change, were: density 1% low and 5% (45 cases); Young's modulus 18% low and 21% (29 cases); index 1% high and 3% (34 cases); dielectric constant κ 3% low and 37% (76 cases); Tauc gap 13% low and 23% (31 cases, and 1 with no value). Over amorphous materials of all sorts, they were 1% high and 2% for 50 bond lengths, and 1% high and 13% for 53 coordination numbers. No formation energy or thermal conductivity was compared.", "properties": {"density": {"bar": "met", "least_change_taken_as_resolved": "12%"}, "Young's modulus": {"bar": "missed, with an error in a change of 21% (23% among films), against a bar of 11% and 64% for predicting no change", "least_change_taken_as_resolved": "26%"}, "refractive index": {"bar": "missed, with an error in a change of 4.1% among films, against a bar of 3.5% and 19% for predicting no change", "least_change_taken_as_resolved": "7%"}, "dielectric constant κ": {"bar": "missed, with an error in a change of 37% (45% among films), against a bar of 15% and 90% for predicting no change", "least_change_taken_as_resolved": "57%"}, "Tauc gap": {"bar": "missed, with an error in a change of 23%, against a bar of 9% and 39% for predicting no change", "least_change_taken_as_resolved": "26%"}, "mean bond length": {"bar": "missed, with an error in a change of 2.7% among films, against a bar of 2% and 22% for predicting no change", "least_change_taken_as_resolved": "4%"}, "mean coordination number": {"bar": "missed, with an error in a change of 13% (15% among films), against a bar of 10% and 69% for predicting no change", "least_change_taken_as_resolved": "17%"}}}, "atoms_in_the_cell": {"Hf": 34, "N": 28, "O": 34, "Zr": 4}, "density_g_per_cm3": 9.389, "youngs_modulus_gpa": 141.204, "mean_coordination": 5.737, "mean_bond_length_angstrom": 2.125, "formation_energy_ev_per_atom": -2.759, "static_dielectric_constant": 21.732, "refractive_index": 2.442, "tauc_gap_ev": 3.329, "bulk_modulus_gpa": 131.642, "shear_modulus_gpa": 53.437, "electronic_dielectric_constant": 5.611, "hse06_gap_between_levels_at_gamma_ev": 3.634, "failures": [], "structure_from_the_learned_potential": {"cubic_cell_side_angstrom": 10.922, "positions_angstrom": {"Hf": [[5.847, 3.568, 9.707], [9.717, 0.182, 7.129], [5.504, 5.739, 7.027], [1.28, 10.775, 5.278], [0.61, 3.08, 7.692], [10.304, 4.288, 4.788], [4.346, 2.843, 6.922], [4.126, 8.229, 5.848], [7.083, 8.486, 5.081], [2.944, 1.151, 9.859], [6.398, 0.426, 7.351], [5.254, 8.972, 9.145], [9.193, 6.055, 7.207], [4.544, 0.052, 4.884], [2.205, 2.854, 4.28], [0.941, 6.799, 9.582], [10.549, 1.386, 10.372], [10.53, 1.89, 2.606], [2.762, 4.221, 9.386], [10.165, 8.068, 4.642], [0.91, 9.687, 0.559], [7.704, 5.995, 9.908], [4.499, 10.03, 1.817], [7.572, 1.46, 4.324], [9.937, 4.319, 10.717], [2.061, 9.575, 8.404], [4.465, 6.545, 0.72], [2.107, 4.544, 1.592], [8.354, 9.319, 9.786], [4.398, 5.551, 4.021], [4.599, 2.374, 1.762], [7.639, 1.571, 0.949], [1.538, 5.99, 6.414], [8.132, 3.085, 7.789]], "N": [[1.176, 0.058, 9.676], [3.365, 3.317, 0.264], [9.703, 3.998, 6.804], [1.354, 3.932, 5.759], [3.848, 10.492, 8.889], [6.786, 10.34, 9.041], [0.592, 3.134, 9.921], [4.09, 9.163, 3.788], [8.084, 1.163, 6.459], [4.764, 4.364, 5.647], [9.482, 2.637, 0.926], [8.573, 5.58, 0.951], [2.701, 2.448, 8.218], [5.63, 9.721, 6.269], [5.703, 6.981, 5.228], [7.931, 3.726, 9.785], [7.342, 5.255, 7.703], [2.912, 6.733, 5.03], [6.056, 2.356, 8.033], [8.446, 8.06, 3.483], [4.477, 4.516, 8.361], [3.108, 6.236, 2.241], [0.695, 3.67, 2.951], [1.3, 5.123, 8.26], [10.642, 6.291, 5.615], [6.753, 2.713, 2.581], [9.687, 6.128, 9.198], [3.565, 3.692, 3.034]], "O": [[9.715, 1.801, 8.487], [5.744, 1.577, 5.446], [4.537, 0.807, 3.043], [8.713, 0.747, 2.634], [4.494, 7.537, 7.801], [1.197, 1.099, 3.75], [7.07, 10.396, 4.097], [8.583, 7.882, 6.246], [3.683, 0.633, 0.776], [5.852, 2.074, 0.099], [5.728, 5.828, 2.416], [6.479, 10.597, 1.429], [2.096, 8.481, 10.046], [5.83, 5.437, 10.675], [2.474, 9.224, 1.677], [3.121, 1.387, 5.494], [7.01, 7.755, 9.227], [0.591, 1.054, 6.764], [9.737, 9.632, 8.412], [10.665, 8.146, 10.716], [4.862, 8.471, 0.265], [8.162, 8.324, 0.67], [10.3, 9.35, 1.956], [9.447, 2.424, 4.319], [0.268, 7.05, 3.012], [0.524, 0.716, 1.188], [1.097, 8.974, 4.426], [0.43, 5.641, 0.568], [2.849, 6.011, 10.491], [8.586, 5.02, 3.984], [10.192, 10.103, 5.45], [2.738, 9.806, 6.355], [1.278, 7.73, 7.706], [8.855, 0.112, 10.875]], "Zr": [[9.874, 7.193, 1.467], [8.225, 9.679, 2.235], [2.294, 7.869, 3.248], [7.447, 4.74, 2.463]]}}, "structure_relaxed_by_dft": {"cubic_cell_side_angstrom": 10.924, "positions_angstrom": {"Hf": [[5.827, 3.548, 9.717], [9.717, 0.168, 7.118], [5.533, 5.746, 7.033], [1.289, 10.783, 5.273], [0.597, 3.067, 7.681], [10.299, 4.297, 4.765], [4.353, 2.846, 6.898], [4.118, 8.239, 5.878], [7.1, 8.478, 5.08], [2.988, 1.164, 9.864], [6.395, 0.41, 7.366], [5.29, 8.963, 9.164], [9.21, 6.038, 7.218], [4.546, 0.044, 4.872], [2.174, 2.849, 4.266], [0.924, 6.809, 9.582], [10.558, 1.375, 10.366], [10.512, 1.87, 2.601], [2.763, 4.245, 9.369], [10.181, 8.064, 4.65], [0.916, 9.7, 0.563], [7.697, 5.987, 9.921], [4.476, 10.037, 1.807], [7.558, 1.466, 4.309], [9.939, 4.305, 10.754], [2.069, 9.591, 8.408], [4.457, 6.543, 0.723], [2.107, 4.552, 1.584], [8.419, 9.285, 9.789], [4.409, 5.57, 4.023], [4.597, 2.377, 1.785], [7.628, 1.576, 0.895], [1.557, 5.997, 6.414], [8.14, 3.051, 7.799]], "N": [[1.223, 0.082, 9.689], [3.378, 3.352, 0.261], [9.69, 3.981, 6.799], [1.349, 3.927, 5.767], [3.875, 10.48, 8.905], [6.85, 10.314, 9.026], [0.571, 3.156, 9.903], [4.079, 9.169, 3.773], [8.072, 1.165, 6.468], [4.795, 4.384, 5.64], [9.506, 2.606, 0.912], [8.566, 5.591, 0.955], [2.711, 2.459, 8.212], [5.639, 9.719, 6.252], [5.705, 6.991, 5.227], [7.916, 3.648, 9.848], [7.359, 5.224, 7.757], [2.933, 6.744, 5.023], [6.036, 2.346, 8.04], [8.454, 8.064, 3.478], [4.482, 4.521, 8.337], [3.107, 6.235, 2.248], [0.666, 3.668, 2.956], [1.282, 5.138, 8.263], [10.651, 6.279, 5.618], [6.736, 2.719, 2.549], [9.683, 6.144, 9.221], [3.538, 3.7, 3.036]], "O": [[9.733, 1.793, 8.469], [5.722, 1.581, 5.466], [4.601, 0.799, 3.042], [8.687, 0.774, 2.614], [4.507, 7.539, 7.817], [1.173, 1.084, 3.738], [7.069, 10.403, 4.088], [8.59, 7.867, 6.244], [3.638, 0.661, 0.819], [5.806, 2.053, 0.095], [5.725, 5.87, 2.411], [6.472, 10.598, 1.393], [2.056, 8.494, 10.052], [5.822, 5.436, 10.663], [2.474, 9.212, 1.673], [3.097, 1.376, 5.471], [7.031, 7.745, 9.23], [0.6, 1.027, 6.777], [9.813, 9.636, 8.424], [10.64, 8.172, 10.732], [4.868, 8.464, 0.273], [8.16, 8.325, 0.674], [10.301, 9.377, 1.971], [9.418, 2.431, 4.32], [0.259, 7.068, 3.025], [0.534, 0.722, 1.178], [1.119, 8.952, 4.487], [0.419, 5.659, 0.584], [2.836, 6.026, 10.499], [8.571, 5.045, 3.992], [10.188, 10.112, 5.432], [2.769, 9.83, 6.36], [1.3, 7.731, 7.697], [8.862, 0.105, 10.85]], "Zr": [[9.863, 7.209, 1.488], [8.212, 9.7, 2.229], [2.29, 7.872, 3.252], [7.438, 4.765, 2.459]]}}, "run_times": ["melt and quench on the learned potential PET-MAD-S 1.6 (with VASP's single points, to correct its pressure), 6 runs (97 to 100 atoms): 7,684 to 10,758 s each on 4 vCPUs (AMD EPYC).", "r²SCAN+rVV10 relaxation in VASP, 6 runs (97 to 100 atoms): 355 to 1,325 s each on 16 vCPUs (Intel Xeon).", "r²SCAN response to a field in VASP, 4 runs (97 to 100 atoms): 1,121 to 2,655 s each on 16 vCPUs (AMD EPYC, Intel Xeon).", "r²SCAN+rVV10 force constants in VASP, 4 runs (97 to 100 atoms): 522 to 2,127 s each on 16 vCPUs (AMD EPYC, Intel Xeon).", "r²SCAN+rVV10 elastic constants in VASP, with no result, 2 runs: 998 to 1,283 s each on 16 vCPUs (AMD EPYC, Intel Xeon).", "HSE06 levels in VASP, 4 runs (97 to 100 atoms): 167 to 297 s each on 16 vCPUs (AMD EPYC, Intel Xeon).", "r²SCAN optical spectrum in VASP, 4 runs (97 to 100 atoms): 551 to 947 s each on 16 vCPUs (AMD EPYC, Intel Xeon).", "r²SCAN+rVV10 elastic constants in VASP, 4 runs (97 to 100 atoms): 826 to 1,862 s each on 16 vCPUs (AMD EPYC, Intel Xeon)."]}